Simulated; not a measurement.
{"formula": "V3OI7", "space_group": "P3m1", "property": "band gap", "method": {"name": "HSE06, without phonons or spin–orbit coupling", "program": "dft", "known_error": "In our tests on seven magnetic oxides of Ti or V, HSE06's gap was 0.9 to 2.2 eV wider than the measured one."}, "notes": ["Spin–orbit coupling, which is left out, may narrow this gap.", "In our tests on 207 iodides, it took 0.2 eV off the gap in the median, and up to 0.5.", "HSE06 can hold up moments and open a false gap in a compound that is really a metal, as many with one d electron or a mixed valence are.", "HSE06 with spin–orbit coupling isn't set up here for magnets.", "The remaining notes are on the crystal's structure and ground state.", "The ground state's two gaps alone don't show whether spin–orbit coupling has inverted the bands.", "r²SCAN+U+rVV10 can choose the wrong magnetic order, or give one to a crystal that really has none."], "caution": "The crystal's structure or ground state is in some doubt; see the notes after the results.", "structure": {"cell": {"a": 7.617, "c": 6.772}, "sites": [["V", "3d", 0.1444, 0.8556, 0], ["O", "1a", 0, 0, 0.076], ["I", "1b", "1/3", "2/3", 0.7747], ["I", "3d", 0.4996, 0.5004, 0.232], ["I", "3d", 0.8315, 0.1685, 0.7368]], "relaxed_in": "r²SCAN+U+rVV10 (U = 1 eV on V)", "starting_structure": "a calculated one from the Alexandria database"}, "values": {"band_gap_eV": 1.26, "gap_type": "direct", "valence_top_at": "Γ", "conduction_bottom_at": "Γ", "least_direct_gap_eV": 1.26, "band_gap_with_spin_orbit_eV": null, "sizes_of_the_largest_moments_within_atomic_spheres_μB": {"V": 1.6}}, "ground_state": {"method": "r²SCAN+U+rVV10", "program": "dft", "energy_above_hull_meV_per_atom": 123, "band_gap_eV": 0.38, "band_gap_with_spin_orbit_eV": 0.05, "magnetic_order": "ferromagnetic", "kind_of_order_is_decided_in_this_method": false}, "notes_on_the_results": {"notes": ["Both edges belong to the majority spin.", "The remaining notes are on the crystal's structure and ground state.", "The magnetic order is undecided, since the lowest states are too close to rank with confidence."]}, "run_times": {"this_property": ["HSE06 single point with band energies (11 atoms, 3×3×3 k-mesh, bands at 5 k-points, spin-polarised): 1.8 min on 16 vCPUs (Intel Xeon)."]}}